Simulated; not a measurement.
{"formula": "Ti5AuSn3", "space_group": "Ima2", "property": "magnetic ground state among collinear orders", "method": {"name": "r²SCAN", "program": "dft", "known_error": "On metals with no moment on V to Ni or in an f shell in our tests, it told rightly whether a magnet has a net moment or is an antiferromagnet in 4 of 7, gave moments to 7 of 18 that have no magnetic order, and made weak magnets' moments several times too large. Its competing phases and elements may have used any of our builds. Put on one zero, their energies agreed within 0.13 meV per atom in nine of ten, but about one magnetic run in fifty ended in another state."}, "notes": ["The moments are spins alone, and a site's is that within a sphere whose radius is about 0.4 of its atom's shortest bond.", "A label such as Ti7 counts that element's sites, in the structure's order.", "The values with spin–orbit coupling rest on a further run, with no atom moved and the spins started along c. All the others leave it out.", "The polarisation is averaged over about 0.1 eV.", "r²SCAN can give a metal moments that are too large, or that the real one lacks, and can choose the wrong order."], "caution": "Some of these results are doubtful; see the notes after them.", "structure": {"cell": {"a": 11.3, "b": 14.356, "c": 8.263}, "sites": [["Ti", "4a", 0, 0, 0], ["Ti", "4b", 0.25, 0.0161, 0.4425], ["Ti", "4b", 0.25, 0.1334, 0.8361], ["Ti", "4b", 0.25, 0.646, 0.3869], ["Ti", "8c", 0.0164, 0.1409, 0.5772], ["Ti", "8c", 0.1239, 0.1661, 0.2205], ["Ti", "8c", 0.1282, 0.6661, 0.7201], ["Au", "8c", 0.1241, 0.5196, 0.2181], ["Sn", "4a", 0, 0, 0.3376], ["Sn", "4b", 0.25, 0.0031, 0.1032], ["Sn", "4b", 0.25, 0.2027, 0.5198], ["Sn", "4b", 0.25, 0.6809, 0.0387], ["Sn", "8c", 0.0023, 0.1904, 0.9103]], "relaxed_in": "r²SCAN", "starting_structure": "a calculated one from the Materials Project"}, "values": {"magnetic_order": "ferrimagnetic", "kind_of_order_is_decided_in_this_method": false, "net_moment_μB_per_formula_unit": 0.33, "magnetisation_T": 0.023, "site_moments_μB": {"Ti7": 0.49, "Ti6": -0.48, "Ti2": -0.27, "Ti1": -0.17, "Ti5": 0.31, "Ti4": -0.35, "Ti3": 0.61}, "spin_polarisation_at_fermi_level_percent": 1, "with_spin_orbit": {"sizes_of_spin_moments_μB": {"Ti": {"from": 0.11, "to": 0.52}}, "net_spin_moment_μB_per_formula_unit": 0.75}, "without_it_on_the_same_k_points": {"sizes_of_spin_moments_μB": {"Ti": {"from": 0.18, "to": 0.61}}, "net_spin_moment_μB_per_formula_unit": 0.31}, "list_of_orders": [{"order": "parallel spins", "energy_meV_per_magnetic_atom": 0}, {"order": "spins opposed in half of the Ti–Ti pairs at 2.82 Å and 3/4 at 3.31 Å (0.3 to 0.7 μB on only 4/5 of the Ti)", "energy_meV_per_magnetic_atom": 4.8}, {"order": "parallel spins (0.2 to 0.5 μB on only 4/5 of the Ti)", "energy_meV_per_magnetic_atom": 6.1}, {"order": "spins opposed in half of the Ti–Ti pairs at 2.82 Å and none at 3.31 Å (0.2 to 0.5 μB on only 7/10 of the Ti)", "energy_meV_per_magnetic_atom": 6.1}]}, "ground_state": {"method": "r²SCAN", "program": "dft", "energy_above_hull_meV_per_atom": 5}, "notes_on_the_results": {"notes": ["By their coarse meshes of k-points, the list's energies can be several meV off.", "The crystal's relaxation began in space group P6_3/mcm with 18 atoms in the primitive cell, and didn't keep that symmetry.", "The magnetic order is undecided, since the lowest states are too close to rank with confidence. One of them has a net moment of 2.2 μB per formula unit, and the values are for another. Spins are parallel out to 2.75 Å, and opposed in all of the Ti6–Ti7 pairs at 2.85 Å and in none of the Ti6–Ti6 pairs at 2.85 Å. That leaves out the Ti atoms with smaller moments.", "This is the lowest state found from 13 collinear starts. The list's distances and energies, per magnetic atom, are from rougher runs with fewer k-points, on the structure relaxed from parallel spins. The order that ends lowest has half at 2.82 Å and 2/3 at 3.31 Å opposed. With the two compared states relaxed and with the full k-points, this state lies 1.1 meV per magnetic atom below parallel spins. The list leaves out further states, from +7.2 up. The atoms that count as magnetic here are 4/5 of the Ti."]}}